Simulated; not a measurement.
{"formula": "Y3Mg3CuAg2", "space_group": "P-62m", "property": "relaxed structure and formation energy", "method": {"name": "r²SCAN", "program": "dft", "known_error": "On alloys and other crystals with few anions or none in our tests, it missed measured formation enthalpies by 0.05 eV per atom and volumes by 1.5% on average. Its competing phases and elements may have used any of our builds. Put on one zero, their energies agreed within 0.13 meV per atom in nine of ten, but about one magnetic run in fifty ended in another state."}, "notes": ["A learned potential took the relaxation's first steps, and DFT finished it. No distortion of lower symmetry was looked for, except any that an order of spins or orbitals brings, so the crystal may be unstable against one.", "The hull is built from a list of measured and predicted phases of these elements, in the same method. Most of those were relaxed by a learned potential and then loosely by DFT, which in a few left the potential's cell as it was.", "In our tests the cohesive energies of 22 transition metals missed by 0.4 eV per atom on average, and a compound carries its elements' errors in proportion.", "The states at the Fermi level are averaged over about 0.1 eV.", "The formation energy is relative to hcp Y (ferromagnetic in r²SCAN, unlike the real metal; the moments lower that metal by about 40 meV per Y atom), hcp Mg, fcc Cu and fcc Ag.", "Our list of phases has no other structure of this formula, so none was compared."], "values": {"formation_energy_eV_per_atom": -0.258, "energy_above_hull_meV_per_atom": 0, "cohesive_energy_eV_per_atom": 3.27, "band_gap_eV": 0.0, "states_at_fermi_level_per_eV_per_atom": 0.79, "unenhanced_sommerfeld_coefficient_mJ_per_K2_per_mol_of_atoms": 1.86, "density_g_per_cm3": 5.01, "volume_Å3_per_atom": 22.78, "magnetic_order": "none", "dimensions_of_bonding": 3, "is_polar": false, "nearest_neighbours_Å": {"Mg–Cu": 2.73, "Mg–Ag": 2.96, "Y–Cu": 3.09}, "neighbours": {"Y": "1 Cu at 3.09 Å, 4 Ag at 3.09 Å and 6 Mg (4 at 3.38 and 2 at 3.39 Å)", "Mg": "2 Cu at 2.73 Å, 2 Ag at 2.96 Å, 2 Mg at 3.11 Å and 6 Y (4 at 3.38 and 2 at 3.39 Å)", "Cu": "6 Mg at 2.73 Å and 3 Y at 3.09 Å", "Ag": "3 Mg at 2.96 Å and 6 Y at 3.09 Å"}, "shortest_distances_of_other_pairs_Å": {"Y–Y": 3.98}, "lowest_mixture_of_other_formulas": [{"formula": "YMgAg", "space_group": "P-62m", "share_of_atoms": 0.667, "formation_energy_eV_per_atom": -0.284, "structure_is_from": "the Materials Project"}, {"formula": "Y2MgCu2", "space_group": "P4/mbm", "share_of_atoms": 0.212, "formation_energy_eV_per_atom": -0.232, "structure_is_from": "the Materials Project"}, {"formula": "Y5Mg13Cu5", "space_group": "Cmcm", "share_of_atoms": 0.122, "formation_energy_eV_per_atom": -0.157, "structure_is_from": "the Materials Project"}], "energy_above_that_mixture_meV_per_atom": -1}, "structure": {"cell": {"a": 7.58, "c": 4.12}, "sites": [["Y", "3f", 0.407, 0, 0], ["Mg", "3g", 0.7628, 0, 0.5], ["Cu", "1a", 0, 0, 0], ["Ag", "2d", "1/3", "2/3", 0.5]], "relaxed_in": "r²SCAN", "before_relaxation": {"source": "a calculated one from the Open Quantum Materials Database", "space_group": "P-62m", "cell": {"a": 7.588, "c": 4.152}, "sites": [["Y", "3f", 0.4066, 0, 0], ["Mg", "3g", 0.7616, 0, 0.5], ["Cu", "1a", 0, 0, 0], ["Ag", "2d", "1/3", "2/3", 0.5]]}}, "notes_on_the_results": {"notes": ["No lower state came from starting with parallel or opposed spins. The first, coarse run had moments, which died in the relaxation."]}, "run_times": {"relaxation_and_ground_state": ["The learned potential PET-MAD, first guess at the structure, which DFT may not use (9 atoms): 14 s on 4 vCPUs (AMD EPYC).", "r²SCAN single point, 10 runs (9 atoms): from 9 s (225 k-points, light settings) to 33 s (225 k-points, spin-polarised, light settings) on 4 vCPUs (AMD EPYC), summing to 3.2 min.", "r²SCAN single point, 4 runs (18 atoms, spin-polarised, light settings): from 19 s (5×5×5 k-mesh) to 43 s (162 k-points) on 16 vCPUs (AMD EPYC), summing to 2.0 min.", "r²SCAN relaxation, 3 runs (9 atoms, 5 steps): from 16 s (588 k-points) to 20 s (250 k-points, spin-polarised) on 16 vCPUs (AMD EPYC), summing to 54 s.", "r²SCAN single point with band energies (9 atoms, 270 k-points, bands at 120 k-points): 13 s on 16 vCPUs (AMD EPYC).", "Together these used 64 vCPU-minutes."]}}